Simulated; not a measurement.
{"material": "GaN with Ca on 16.7% of the cation sites and Ge on 16.7% of the cation sites, stress-free", "series": ["GaN with 8 Ca on cation sites and 8 X on cation sites, in a cell of 48 formula units, stress-free: the element X changes", "GaN with 8 X on cation sites and 8 Ge on cation sites, in a cell of 48 formula units, stress-free: the element X changes", "GaN with n Ca on cation sites and n Ge on cation sites, in a cell of 48 formula units, stress-free: the number n changes"], "method": "Plane-wave PAW DFT in our DFT code, with static nuclei, in a neutral periodic cell of 48 formula units, Ga32Ca8Ge8N48. Structures were searched with the learned potential PET-MAD, which also proposed the steps, and relaxed on r²SCAN+rVV10's forces at the k-point (¼, ¼, ¼). Values in r²SCAN, PBEsol and LDA are each relaxed again in that functional, on its own lattice, and HSE06's are single points on the r²SCAN+rVV10 structures. Energies, gaps and charges are taken on four k-points that include Γ, after a search for lower electronic states, which also tries spin in the main method, and in the others if the gap is narrow. A gap is between the last filled and the first empty level there, a defect's included. The smooth cutoff is centred at 570 eV, or 510 eV in HSE06. The cell's size and c/a are free, and it keeps its hexagonal shape. The cations are in one fixed quasi-random arrangement. Coordinations are Hoppe's effective ones, with their weighted bond lengths. The dopants' and vacancies' sites aren't searched again in the reversed state, so it can differ in energy. Uniform reversal is a climbing elastic band on which the columns of atoms along c are held in step. The atoms are otherwise free. A barrier is its top over the starting state. That top wasn't tested for a second unstable direction, so a lower way may lie beside it. The polarisation is half the charge that a reversal moves along c, by Berry phases. Those phases, and the images' and the reversed state's energies, are at (¼, ¼, ¼). The steepest slope is the field along c at which the band's own path would run downhill throughout. Nothing is relaxed in a field, so it only estimates the intrinsic coercive field. Real films switch by nuclei and moving walls, at lower fields. The free path holds no atoms, and its barrier depends on the cell's size. It was searched with PET-MAD, on which its way between the saddles rests. The other methods have only the saddle that is highest in the main one.", "known_errors": ["The checks against measurements give mean differences, for r²SCAN+rVV10 unless another method is named. Our marks were set beforehand. A value's is in brackets, and changes between compositions or stresses have to be within 50% of their size, with 80% going the right way.", "The polarisation, against the remanent one of AlScN, AlBN, AlYN, AlGdN, GaScN and ZnMgO films: 7% off on 15 values (mark 10%); the changes are 37% off; 6 of 6 go the right way. This met our marks.", "The steepest slope of a uniform reversal's energy against its polarisation, in stress-free cells, against alloy films' coercive fields: 4.0 times as large on 9 values (mark 50%). This missed our marks. In clamped AlScN it's 6 times. Films switch by nuclei and moving walls.", "That slope's relative changes, against those of coercive fields: the changes are 39% off; 12 of 14 go the right way. This met our marks.", "Barriers have no measured values. Other dopants weren't checked, nor the effects of vacancies.", "VASP's r²SCAN+rVV10 differs by 1% on 6 barriers (of 228 meV per formula unit on average).", "In undoped crystals, on 24 barriers (of 409 meV per formula unit on average), the differences from the RPA are 3% for r²SCAN+rVV10, 4% for r²SCAN, 8% for PBEsol, 4% for LDA and 2% for HSE06.", "The free path is searched twice, the second time harder, and the lower sound one is kept. ", "Our DFT code warns that the Berry phases' mesh is coarse, but 2×2×4 k-points changed 7 polarisations by 0.2% at most.", "Another quasi-random arrangement of the dopants changed 12 uniform barriers by 4% on average, and 19 meV per formula unit at most."], "starting_state": {"r²SCAN+rVV10": {"a_A": 3.267, "c_A": 5.264, "c_over_a": 1.611, "mean_u": 0.3797, "least_and_most_buckling_of_a_column_A": [0.29, 0.75], "volume_per_cation_site_A3": 24.33, "by_element": {"Ga": {"coordination": 3.9, "bond_A": 1.95, "bader_charge_e": 1.64}, "Ca": {"coordination": 4.0, "bond_A": 2.261, "bader_charge_e": 1.45}, "Ge": {"coordination": 3.9, "bond_A": 1.88, "bader_charge_e": 2.03}, "N": {"coordination": 3.5, "bond_A": 1.947, "bader_charge_e": -1.68}}}, "gap_eV": {"r²SCAN+rVV10": 1.3, "HSE06": 2.16}}, "uniform_reversal": {"by the layered hexagonal structure": {"motion": "Each buckled layer flattens, and buckles the other way.", "barrier_meV_per_formula_unit": {"r²SCAN+rVV10": 392.3, "r²SCAN": 402.3, "PBEsol": 359.4, "LDA": 366.5, "HSE06": 405.6}, "polarisation_uC_per_cm2": {"r²SCAN+rVV10": 125.4, "r²SCAN": 124.7, "PBEsol": 125.1, "LDA": 127.6}, "steepest_slope_as_a_field_there_and_back_MV_per_cm": {"r²SCAN+rVV10": [38.6, 39.8], "r²SCAN": [39.2, 40.8], "PBEsol": [36.2, 37.0], "LDA": [36.9, 37.8]}, "reversed_state's_energy_meV_per_formula_unit": {"r²SCAN+rVV10": -1.9, "r²SCAN": -1.3, "PBEsol": -1.2, "LDA": -2.0}, "r²SCAN+rVV10": {"anions'_mean_travel_against_the_cations_A": 1.269, "effective_charge_of_an_anion_over_that_travel_e": -3.0, "images": {"charge_switched_uC_per_cm2": [0.0, 4.8, 13.2, 27.6, 51.5, 85.0, 123.7, 167.7, 202.5, 224.7, 238.0, 246.0, 250.8], "energy_meV_per_formula_unit": [0.0, 16.2, 65.5, 146.0, 251.8, 352.0, 392.5, 343.0, 238.0, 139.0, 63.1, 14.5, -1.9], "largest_force_left_eV_per_A": 0.03}}, "top": {"r²SCAN+rVV10": {"a_A": 3.423, "c_A": 4.626, "c_over_a": 1.351, "mean_u": 0.4995, "least_and_most_buckling_of_a_column_A": [-0.01, 0.01], "volume_per_cation_site_A3": 23.48, "by_element": {"Ga": {"coordination": 3.8, "bond_A": 1.976, "bader_charge_e": 1.67}, "Ca": {"coordination": 4.7, "bond_A": 2.27, "bader_charge_e": 1.43}, "Ge": {"coordination": 3.9, "bond_A": 1.921, "bader_charge_e": 2.03}, "N": {"coordination": 3.6, "bond_A": 1.983, "bader_charge_e": -1.69}}}, "gap_eV": {"r²SCAN+rVV10": 1.09, "HSE06": 1.91}}}}, "lowest_free_path_found": {"search": "PET-MAD relaxed 10 paths, towards 1 reversed state. The one that was kept, by its r²SCAN+rVV10 top, began as the route by the layered hexagonal structure, taken by single columns. It has 18 high summits in PET-MAD, of which r²SCAN+rVV10 refined 1.", "barrier_meV_per_formula_unit": {"r²SCAN+rVV10": 80.6, "r²SCAN": 77.0, "PBEsol": 75.0, "LDA": 79.5, "HSE06": 75.9}, "r²SCAN+rVV10": {"barrier_eV_per_cell": 3.87, "barrier_over_the_lowest_uniform_one": 0.21, "columns_at_the_top": {"under a fifth of the way": 14, "on their way": 1, "over four fifths of the way": 9}}, "top": {"r²SCAN+rVV10": {"a_A": 3.283, "c_A": 5.29, "c_over_a": 1.611, "mean_u": 0.4852, "least_and_most_buckling_of_a_column_A": [-0.81, 0.77], "volume_per_cation_site_A3": 24.69, "by_element": {"Ga": {"coordination": 3.8, "bond_A": 1.946, "bader_charge_e": 1.65}, "Ca": {"coordination": 4.0, "bond_A": 2.284, "bader_charge_e": 1.46}, "Ge": {"coordination": 4.0, "bond_A": 1.894, "bader_charge_e": 2.04}, "N": {"coordination": 3.5, "bond_A": 1.947, "bader_charge_e": -1.68}}}, "gap_eV": {"r²SCAN+rVV10": 1.23, "HSE06": 2.08}}}, "changes": {"from": "GaN, stress-free", "the barrier to uniform reversal by the layered hexagonal structure, in meV per formula unit": {"r²SCAN+rVV10": -97.9, "r²SCAN": -93.1, "PBEsol": -108.7, "LDA": -120.5, "HSE06": -84.1, "methods_agree_on_the_sign": "yes"}, "the barrier on the lowest free path found, in meV per formula unit": {"r²SCAN+rVV10": -45.6, "r²SCAN": -43.0, "PBEsol": -43.5, "LDA": -47.1, "HSE06": -40.5, "methods_agree_on_the_sign": "yes"}, "the polarisation that reverses by the layered hexagonal structure, in μC/cm²": {"r²SCAN+rVV10": -8.8, "r²SCAN": -8.8, "PBEsol": -8.6, "LDA": -9.0, "methods_agree_on_the_sign": "yes"}}, "r²SCAN+rVV10_structure_at_the_top_by_the_layered_hexagonal_structure": {"cell_A": [[10.27, 0.0, 0.0], [0.0, 11.859, 0.0], [0.0, 0.0, 9.253]], "fractional_positions": {"Ga": "0.0047 0.0033 0.9757; 0.1684 0.2517 0.9742; 0.0027 0.1623 0.2215; 0.9943 0.9966 0.4623; 0.1663 0.2492 0.4650; 0.9975 0.1678 0.7175; 0.1505 0.4150 0.7155; 0.9913 0.6669 0.2198; 0.1679 0.9137 0.2223; 0.9979 0.5007 0.4637; 0.9866 0.6643 0.7192; 0.1584 0.9138 0.7176; 0.3384 0.1643 0.2239; 0.5017 0.4172 0.2252; 0.5008 0.2550 0.4853; 0.3258 0.5008 0.9541; 0.4982 0.7356 0.9676; 0.5062 0.9137 0.2197; 0.5218 0.7503 0.4744; 0.5128 0.9102 0.7217; 0.8396 0.2541 0.9703; 0.6633 0.1769 0.2253; 0.6748 0.0016 0.4650; 0.8364 0.2470 0.4686; 0.6752 0.1674 0.7167; 0.8400 0.4142 0.7143; 0.6662 0.4922 0.9634; 0.8308 0.9252 0.2017; 0.6707 0.5002 0.4791; 0.8318 0.7587 0.4652; 0.6848 0.6681 0.7220; 0.8374 0.9241 0.7350", "Ca": "0.1708 0.4149 0.2211; 0.3338 0.9914 0.9714; 0.3373 0.9922 0.4680; 0.3280 0.1590 0.7168; 0.5016 0.4256 0.7173; 0.3316 0.6860 0.7117; 0.6591 0.0163 0.9726; 0.8274 0.7528 0.9716", "Ge": "0.0020 0.4972 0.9765; 0.1625 0.7417 0.9696; 0.1519 0.7448 0.4710; 0.5000 0.2622 0.9570; 0.3380 0.6647 0.2328; 0.3252 0.5006 0.4877; 0.8295 0.4154 0.2250; 0.6657 0.6585 0.2203", "N": "0.9999 0.9983 0.2186; 0.1671 0.2308 0.2191; 0.9995 0.1634 0.4632; 0.1609 0.4214 0.4739; 0.0048 0.0056 0.7184; 0.1443 0.2586 0.7183; 0.0025 0.1696 0.9749; 0.1608 0.4200 0.9629; 0.9758 0.5044 0.2072; 0.1713 0.7371 0.2265; 0.9962 0.6630 0.4576; 0.1439 0.8965 0.4521; 0.9927 0.5033 0.7322; 0.1339 0.7551 0.7139; 0.0165 0.6526 0.9800; 0.1471 0.8921 0.9874; 0.3358 0.9951 0.2195; 0.4997 0.2566 0.2132; 0.3366 0.1858 0.4607; 0.4973 0.4253 0.4650; 0.3342 0.9611 0.7190; 0.5199 0.2441 0.7307; 0.3423 0.1884 0.9798; 0.4929 0.4223 0.9774; 0.3529 0.5127 0.2374; 0.4997 0.7383 0.2404; 0.3198 0.6667 0.4591; 0.5278 0.9055 0.4539; 0.3044 0.4993 0.7027; 0.5331 0.7488 0.7048; 0.3240 0.6639 0.9848; 0.5116 0.8860 0.9861; 0.6706 0.0104 0.2306; 0.8375 0.2581 0.2229; 0.6673 0.1742 0.4622; 0.8368 0.4161 0.4586; 0.6716 0.0043 0.7066; 0.8362 0.2526 0.7155; 0.6657 0.2043 0.9808; 0.8403 0.4201 0.9802; 0.6719 0.4928 0.2238; 0.8261 0.7529 0.2275; 0.6778 0.6591 0.4399; 0.8357 0.9189 0.4705; 0.6942 0.5107 0.7181; 0.8358 0.7551 0.7067; 0.6463 0.6461 0.0004; 0.8467 0.9334 0.9652"}}, "run_times": ["one route's r²SCAN+rVV10 relaxations and elastic bands in our DFT code, with starts and steps from PET-MAD (96 atoms): 554 s on 8 vCPUs (Intel Xeon).", "a search for paths with PET-MAD, and its r²SCAN+rVV10 saddles in our DFT code, 2 runs (96 atoms): 2,683 to 5,238 s each on 16 vCPUs (AMD EPYC).", "r²SCAN+rVV10 single points in our DFT code, with a search for lower electronic states and Bader charges (96 atoms): 883 s on 8 vCPUs (Intel Xeon).", "the phases, bands and saddle relaxed again in r²SCAN, in our DFT code, with steps from PET-MAD (96 atoms): 628 s on 8 vCPUs (AMD EPYC).", "r²SCAN single points in our DFT code, with a search for lower electronic states (96 atoms): 118 s on 8 vCPUs (AMD EPYC).", "the phases, bands and saddle relaxed again in PBEsol, in our DFT code, with steps from PET-MAD (96 atoms): 789 s on 8 vCPUs (Intel Xeon).", "PBEsol single points in our DFT code, with a search for lower electronic states (96 atoms): 283 s on 8 vCPUs (AMD EPYC).", "the phases, bands and saddle relaxed again in LDA, in our DFT code, with steps from PET-MAD (96 atoms): 1,043 s on 8 vCPUs (Intel Xeon).", "LDA single points in our DFT code, with a search for lower electronic states (96 atoms): 152 s on 8 vCPUs (Intel Xeon).", "HSE06 single points in our DFT code, with a search for lower electronic states (96 atoms): 111 s on one H100.", "r²SCAN+rVV10 single points in our DFT code, with a search for lower electronic states and Berry phases (96 atoms): 246 s on 8 vCPUs (Intel Xeon).", "r²SCAN single points in our DFT code, with a search for lower electronic states and Berry phases (96 atoms): 179 s on 8 vCPUs (AMD EPYC).", "PBEsol single points in our DFT code, with a search for lower electronic states and Berry phases (96 atoms): 287 s on 8 vCPUs (Intel Xeon).", "LDA single points in our DFT code, with a search for lower electronic states and Berry phases (96 atoms): 135 s on 8 vCPUs (AMD EPYC)."]}